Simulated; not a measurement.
{"formula": "HfMn6Ga2Sn4", "space_group": "P6/mmm", "property": "magnetic ground state among collinear orders", "method": {"name": "r²SCAN", "program": "dft", "known_error": "On metals of V to Ni other than oxides and halides in our tests, it told rightly whether a magnet has a net moment or is an antiferromagnet in 82 of 96, made strong magnets' net moments 14% too large on average, and gave moments to 13 of 22 that have no magnetic order. Its competing phases and elements may have used any of our builds. Put on one zero, their energies agreed within 0.13 meV per atom in nine of ten, but about one magnetic run in fifty ended in another state."}, "notes": ["The moments are spins alone, and a site's is that within a sphere whose radius is about 0.4 of its atom's shortest bond.", "A label such as Sn1 counts that element's sites, in the structure's order.", "The values with spin–orbit coupling rest on a further run, with no atom moved and the spins started along c. All the others leave it out.", "Moments that are too large can reverse the polarisation's sign, as they do in iron.", "r²SCAN puts grey tin, the reference for Sn, about 0.1 eV per atom too far below white tin, the metal (against the real difference in Mehl et al., arXiv:2010.07168). So a metal's formation energy can be about 0.1 eV too high for each Sn atom, as our fit to measured intermetallics also finds, with a wide scatter. That changes its energy above the hull only where elemental Sn is a competing phase.", "In our tests r²SCAN made most magnetic metals' net moments too large, a few by over half. A weak moment can be several times too large, and even a large one may not be real.", "r²SCAN's large moments on Mn made several metals' volumes over 5% too large in our tests."], "caution": "Some of these results are doubtful; see the notes after them.", "values": {"magnetic_order": "ferromagnetic", "kind_of_order_is_decided_in_this_method": true, "net_moment_μB_per_formula_unit": 20.46, "magnetisation_T": 1.03, "site_moments_μB": {"Hf": -0.41, "Mn": 3.61, "Ga": -0.12, "Sn1": -0.09, "Sn2": -0.14}, "spin_polarisation_at_fermi_level_percent": -42, "with_spin_orbit": {"sizes_of_spin_moments_μB": {"Hf": 0.39, "Mn": 3.58}, "net_spin_moment_μB_per_formula_unit": 20.23}, "without_it_on_the_same_k_points": {"sizes_of_spin_moments_μB": {"Hf": 0.4, "Mn": 3.59}, "net_spin_moment_μB_per_formula_unit": 20.24}, "list_of_orders": [{"order": "parallel spins", "energy_meV_per_magnetic_atom": 0}, {"order": "spins opposed in none of the Mn–Mn pairs at 2.75 Å, all at 4.05 Å and none at 4.78 Å", "energy_meV_per_magnetic_atom": 18.4}, {"order": "spins opposed in none of the Mn–Mn pairs at 2.75 Å, none at 4.05 Å and all at 4.78 Å", "energy_meV_per_magnetic_atom": 31}, {"order": "spins opposed in none of the Mn–Mn pairs at 2.75 Å, all at 4.05 Å and all at 4.78 Å", "energy_meV_per_magnetic_atom": 42}]}, "structure": {"cell": {"a": 5.502, "c": 8.827}, "sites": [["Hf", "1a", 0, 0, 0], ["Mn", "6i", 0.5, 0, 0.2292], ["Ga", "2c", "1/3", "2/3", 0], ["Sn", "2d", "1/3", "2/3", 0.5], ["Sn", "2e", 0, 0, 0.3304]], "relaxed_in": "r²SCAN", "starting_structure": "a calculated one, made by putting other elements into a structure from the Materials Project or the Crystallography Open Database and relaxing it with the learned potential PET-OMat"}, "ground_state": {"method": "r²SCAN", "program": "dft", "energy_above_hull_meV_per_atom": 20}, "notes_on_the_results": {"notes": ["By their coarse meshes of k-points, the list's energies can be several meV off.", "The polarisation is averaged over about 0.1 eV, and is negative since it favours the minority spin.", "The opposed moments on Hf are too small to count in the order's name, and over 0.5 μB they would make it ferrimagnetic.", "This is the lowest state found from ten collinear starts. The list's distances and energies, per Mn, are from rougher runs with fewer k-points, on the structure relaxed from parallel spins. With the two compared states relaxed and with the full k-points, the best other state lies 19.6 meV per Mn higher. The list leaves out further states, from +75 up."]}}